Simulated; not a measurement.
{"formula": "FrCuAm2S4", "space_group": "Cmcm", "property": "Bader charges", "method": {"name": "r²SCAN+rVV10, with Bader's analysis of the density", "program": "our DFT code", "known_error": "In our tests on over 100 crystals, our DFT code's and VASP's mean charges of an element differed by 0.01 e in the median, and by about 0.3 e at most, in perchlorates, where our DFT code's match a calculation with all the electrons."}, "notes": ["Sites are numbered by element in the order of the structure's list, and are given only where an element's atoms differ by 0.05 e or more.", "A Bader charge is not an oxidation state: in a salt it's usually smaller, and in an alloy it also counts how the atoms share the space.", "Our own script averages the atoms' charges, and gives any maximum of the density on a bond between two like atoms of a non-metal or metalloid to those atoms.", "Electrons between the atoms, as in an electride, count as an atom's unless the density has a maximum there.", "The values leave out spin–orbit coupling.", "The remaining notes are on the crystal's structure and ground state.", "Nearly all the compounds of Am and Fr from which the hull is built are copies of like elements' compounds, so a missing competing phase is likelier than usual.", "A partly filled 5f shell has several states in r²SCAN, and a calculation can end in one that is up to 0.1 eV per atom above the lowest, with another gap and another ranking of the magnetic orders. In our tests, r²SCAN's volumes for metals with moments on americium ran from 4 to 15% too large. In our tests against measurement, r²SCAN bound trivalent americium too weakly, by about 0.8 eV for each Am atom, and tetravalent by 0.4. So it can make americium divalent where it really isn't.", "The ground state's moments on americium are the spins alone, without the orbital moments that spin–orbit coupling brings. In trivalent americium, the usual kind, the orbital moment cancels the spin, so americium may really have no moment.", "DFT can miss strong correlation in the 5f bands of americium, so the real states at the Fermi level may be quite different.", "r²SCAN+rVV10 can give a metal moments that are too large, or that the real one lacks, and can choose the wrong order."], "caution": "The crystal's structure or ground state is in some doubt; see the notes after the results.", "values": {"mean_charges_e": {"Fr": 0.79, "Cu": 0.52, "Am": 1.68, "S": -1.17}, "charges_of_unlike_sites_e": {"S1": -1.29, "S2": -1.09, "S3": -1.15}, "mean_basin_volumes_Å3": {"Fr": 36.4, "Cu": 13.2, "Am": 20.7, "S": 27.8}}, "structure": {"cell": {"a": 4.058, "b": 14.314, "c": 13.924}, "sites": [["Fr", "4c", 0, 0.1012, 0.25], ["Cu", "4c", 0, 0.8285, 0.25], ["Am", "8f", 0, 0.3662, 0.0565], ["S", "4a", 0, 0, 0], ["S", "4c", 0, 0.4092, 0.25], ["S", "8f", 0, 0.2548, 0.6082]], "relaxed_in": "r²SCAN+rVV10", "starting_structure": "a guess, made by putting other elements into another crystal's structure, with its cell estimated from like compounds, by learned potentials and a fit to DFT's volumes"}, "ground_state": {"method": "r²SCAN+rVV10", "program": "our DFT code", "energy_above_hull_meV_per_atom": 0, "magnetic_order": "ferromagnetic"}, "notes_on_the_results": {"notes": ["The remaining notes are on the crystal's structure and ground state.", "Spin–orbit coupling takes the ground state's density of states at the Fermi level from 0.63 to 0.82 per eV per atom. So large a change may come from a sharp peak, and is then unreliable."]}, "run_times": {"this_property": ["Our DFT code, r²SCAN+rVV10 single point with Bader charges (16 atoms, 240 k-points, spin-polarised): 4.4 min on 16 vCPUs (Intel Xeon)."]}}